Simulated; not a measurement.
{"formula": "Sr2ScWO6", "space_group": "P2_1/c", "property": "band gap and magnetic moments under pressure", "method": {"name": "r²SCAN+U (U = 3 eV on W), from cells of slightly less and more volume with the shape and atoms relaxed, at 0 K", "program": "dft", "known_error": "In our tests of r²SCAN on nine mostly stiff crystals without moments, the gap's dE/d ln V was on average 1.0 eV from the measured one and its dE/dP 7 meV per GPa, though a soft crystal's error per GPa can be many times that, and those tests say nothing of a magnet's slopes."}, "notes": ["The slopes leave out spin–orbit coupling, which can change them.", "The remaining notes are on the crystal's structure and ground state.", "The gap in r²SCAN+U may be too narrow, but a U on Mo or W can also open a gap in a crystal that is really a metal.", "The magnetic orders were compared without spin–orbit coupling, which is strong on W, and can change which is lowest.", "r²SCAN+U can choose the wrong magnetic order, or give one to a crystal that really has none.", "A U can give moments to a compound with one d electron that really has none, as it does the metal SrVO₃, and VO₂, whose ions really pair."], "caution": "Some of these results are doubtful; see the notes after them.", "values": {"gap_slope_with_pressure_meV_per_GPa": null, "gap_slope_with_log_volume_eV": null, "least_direct_gap_slope_with_log_volume_eV": null, "log_moment_slope_with_log_volume": null, "hydrostatic_bulk_modulus_GPa": null}, "structure": {"cell": {"a": 5.67, "b": 5.654, "c": 9.85, "beta": 124.75}, "sites": [["Sr", "4e", 0.2462, 0.0214, 0.7479], ["Sc", "2a", 0, 0, 0], ["W", "2d", 0.5, 0, 0.5], ["O", "4e", 0.1945, 0.2144, 0.4722], ["O", "4e", 0.268, 0.7323, 0.4734], ["O", "4e", 0.3064, 0.0082, 0.2546]], "relaxed_in": "r²SCAN+U (U = 3 eV on W)", "starting_structure": "a calculated one from the Alexandria database"}, "ground_state": {"method": "r²SCAN+U", "program": "dft", "energy_above_hull_meV_per_atom": 0, "band_gap_eV": 1.18, "band_gap_with_spin_orbit_eV": 1.16, "magnetic_order": "antiferromagnetic"}, "notes_on_the_results": {"notes": ["Under pressure no slope is given, since this state's structure is not its own minimum.", "Its elastic constants didn't settle whether the structure is mechanically stable, and these results are for it with its symmetry kept.", "The remaining notes are on the crystal's structure and ground state.", "The crystal's relaxation began in space group P-1 with 20 atoms in the primitive cell, and ended within 0.03 Å of the higher symmetry of space group P2_1/c.", "The lowest calculated mixture of competing phases rests on the fitted energy of W, with which that metal's compounds are usually off by 0.1 eV for each of its atoms, and seldom by over 0.3. Alloys and other metal-rich compounds of W are left out in r²SCAN+U, and one of them might lower the mixture.", "Relaxing the crystal in its magnetic order failed or led to another order, so its structure is not its own minimum."]}}